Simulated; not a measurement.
{"formula": "Pb2SiO4", "space_group": "P-1", "property": "Seebeck coefficient against doping and temperature", "of": {"carriers": "electrons"}, "method": {"name": "Boltzmann equation at a constant relaxation time, on HSE06's bands with spin–orbit coupling, as our own script fitted them to its levels and r²SCAN's", "program": "The DFT code and BoltzTraP2 26.3.1", "known_error": "In our only tests with gaps over 1 eV in r²SCAN, on three oxides and TiCoSb, whose gaps reach 2.2 eV, it fell short of all 14 measured coefficients, typically by a third. Our checks add no k-points between the lines that a note describes, so a value can occasionally be off by several times what they show, above all where many bands cross near an edge, as in a supercell."}, "notes": ["Each mass is that of one parabolic band with as many electrons and the same conductivity or Seebeck coefficient.", "The values without an axis are for grains of all orientations side by side. In so low a symmetry the axes are the conductivity's principal ones, which are found anew at each doping and temperature.", "While one sign of carrier conducts, the coefficient depends on how the relaxation time changes with energy, and not on its length. The second set of values has scattering in proportion to the density of states, which in doped crystals missed measurements by more, nearly always falling short, and sometimes had the wrong sign.", "The highest power factor is sought among the dopings of 10¹⁷ to 10²¹ per cm³ that give the coefficient the carriers' own sign, and leave the Fermi level within 0.5 eV of the gap.", "Doping only moves the Fermi level in the static crystal's bands, which is crude at 10²¹ per cm³. Phonon drag and polarons are left out, and whether the crystal can be so doped or so heated isn't calculated.", "The remaining notes are on the crystal's structure and ground state.", "The gap in r²SCAN is typically 20 to 30% too narrow, by our tests.", "With spin–orbit coupling a gap in r²SCAN is usually too narrow, so it needn't be nearer the real one than the gap without."], "values": {"net_doping_per_cm3": [1e+18, 1e+19, 1e+20, 1e+21], "seebeck_coefficient_microvolt_per_K": {"300 K": [-571, -377, -205, -58], "600 K": [-676, -479, -284, -103], "900 K": [-721, -522, -325, -136]}, "seebeck_coefficient_with_scattering_by_density_of_states_microvolt_per_K": {"300 K": [-460, -265, -105, -37], "600 K": [-592, -395, -210, -71], "900 K": [-659, -461, -268, -100]}, "seebeck_coefficient_by_axis_microvolt_per_K": {"best conducting": {"300 K": [-566, -371, -202, -67], "600 K": [-684, -486, -293, -120], "900 K": [-735, -537, -340, -153]}, "second": {"300 K": [-572, -378, -208, -46], "600 K": [-668, -470, -274, -81], "900 K": [-701, -503, -305, -106]}, "third": {"300 K": [-588, -391, -208, -57], "600 K": [-674, -476, -280, -94], "900 K": [-716, -518, -321, -131]}}, "conductivity_over_relaxation_time_1e18_per_ohm_m_s": {"300 K": [0.032, 0.32, 3.0, 25], "600 K": [0.027, 0.26, 2.6, 22], "900 K": [0.023, 0.23, 2.2, 19]}, "conductivity_over_relaxation_time_by_axis_1e18_per_ohm_m_s": {"best conducting": {"300 K": [0.046, 0.46, 4.3, 36], "600 K": [0.039, 0.39, 3.8, 34], "900 K": [0.035, 0.35, 3.5, 32]}, "second": {"300 K": [0.036, 0.35, 3.4, 27], "600 K": [0.029, 0.29, 2.9, 22], "900 K": [0.023, 0.23, 2.3, 18]}, "third": {"300 K": [0.013, 0.13, 1.3, 11], "600 K": [0.011, 0.11, 1.1, 9.2], "900 K": [0.0097, 0.096, 0.95, 7.9]}}, "fermi_level_above_the_conduction_band_bottom_eV": {"300 K": [-0.1, -0.04, 0.04, 0.16], "600 K": [-0.27, -0.15, -0.02, 0.15], "900 K": [-0.46, -0.28, -0.1, 0.12]}, "conductivity_mass_in_electron_masses": {"300 K": [0.89, 0.89, 0.94, 1.1], "600 K": [1.1, 1.1, 1.1, 1.3], "900 K": [1.2, 1.2, 1.3, 1.5]}, "seebeck_mass_in_electron_masses": {"300 K": [1.8, 1.9, 2.2, 2.0], "600 K": [2.1, 2.1, 2.1, 1.9], "900 K": [1.9, 1.9, 1.9, 1.8]}, "highest_power_factor_over_relaxation_time_1e10_W_per_m_K2_s": {"300 K": 15, "600 K": 29, "900 K": 38}, "doping_at_that_power_factor_per_cm3": {"300 K": 3e+20, "600 K": 4e+20, "900 K": 6e+20}, "seebeck_coefficient_at_that_power_factor_microvolt_per_K": {"300 K": -138, "600 K": -170, "900 K": -178}, "gap_of_these_bands_eV": 3.51}, "structure": {"cell": {"a": 7.189, "b": 7.227, "c": 9.975, "alpha": 88.61, "beta": 77.73, "gamma": 63.57}, "sites": [["Pb", "2i", 0.1536, 0.2644, 0.1899], ["Pb", "2i", 0.2352, 0.0058, 0.5365], ["Pb", "2i", 0.2572, 0.4954, 0.4831], ["Pb", "2i", 0.3166, 0.2055, 0.8144], ["Si", "2i", 0.2237, 0.7414, 0.1566], ["Si", "2i", 0.3479, 0.6879, 0.8356], ["O", "2i", 0.0145, 0.7272, 0.2443], ["O", "2i", 0.0999, 0.3121, 0.4149], ["O", "2i", 0.2114, 0.773, 0.9943], ["O", "2i", 0.2122, 0.6222, 0.7526], ["O", "2i", 0.2636, 0.9198, 0.2225], ["O", "2i", 0.3992, 0.1911, 0.5872], ["O", "2i", 0.4152, 0.8559, 0.7582], ["O", "2i", 0.432, 0.5187, 0.1575]], "relaxed_in": "r²SCAN", "starting_structure": "a calculated one from the Materials Cloud three-dimensional crystals database, as copied in the data set Massive Atomic Diversity"}, "ground_state": {"method": "r²SCAN", "program": "dft", "energy_above_hull_meV_per_atom": 0, "magnetic_order": "none"}, "notes_on_the_results": {"notes": ["The bands are r²SCAN's, corrected by a fit to HSE06's own levels at 37 k-points. Near the edges the fit misses a point that is left out of it by about 3 meV, on average.", "The bands have a gap of 3.51 eV, against a gap of 2.89 eV in r²SCAN with spin–orbit coupling.", "Within 0.3 eV of their bottom, the conduction bands have minima at the zone-boundary point k = (0.5, 0.5, 0.5) (one valley), at a point near k = (−0.07, 0.08, 0.22) (2 valleys, 0.05 eV higher), at the zone-boundary point k = (0.5, 0.5, 0.5) (one valley, 0.06 eV higher) and at a point near k = (0.03, −0.05, 0.25) (2 valleys, 0.28 eV higher). Here k is in the reciprocal axes of the conventional cell. Valleys with a barrier of under 15 meV between them count as one. Where two bands cross, the interpolation can make the crossing look like a valley.", "The sums count the calculated bands' states within 1.2 eV of the band edges, with BoltzTraP2's limit on the Fermi function's argument (fd._FD_XMAX) set to 60. For the second set, our script finds the mean squared velocity at each energy in bins of 0.005 meV, on up to eight randomly shifted k-meshes.", "BoltzTraP2 interpolated the bands from 806 k-points that symmetry leaves distinct, and misses further points near the edges by about 1 meV. The crystal's lattice planes lie up to 9.7 Å apart, so each k-point near a band edge was put on a line of 12 across the zone, at right angles to those planes. As a check, the sums were repeated with lines of half as many, and with a Fourier series that is smoother from one line to the next, each time with other random shifts. That changes the given tables of Seebeck coefficients and conductivities by 2% or less, with a coefficient's size taken as at least 86 μV/K and at most 500."]}, "run_times": {"this_property": ["r²SCAN+SOC single point with band energies, 8 runs (28 atoms, 24 k-points): from 31 s (bands at 7 k-points) to 2.1 min (bands at 68 k-points) on 16 vCPUs (Intel Xeon), summing to 11 min.", "Gaussian-process model of a hybrid's correction to the bands, 3 runs: 1 to 2 s each on 4 vCPUs (AMD EPYC), summing to 5 s.", "HSE06+SOC single point with band energies, 5 runs (28 atoms, 12 k-points, bands at 6 k-points, light settings): 2.4 to 3.1 min each on 32 vCPUs (Intel Xeon), summing to 14 min.", "r²SCAN+SOC single point with band energies, 8 runs (28 atoms, 24 k-points): from 70 s to 3.0 min (both of those: bands at 65 k-points) on 16 vCPUs (Intel Xeon), summing to 15 min.", "BoltzTraP2, band interpolation and Boltzmann transport, 3 runs (28 atoms, 11 bands): from 11 s (491 irreducible k-points) to 15 s (806 irreducible k-points) on 4 vCPUs (AMD EPYC), summing to 39 s.", "BoltzTraP2, band interpolation and search for valleys (28 atoms, 11 bands, 293 irreducible k-points): 4 s on 4 vCPUs (AMD EPYC).", "Together these used 14 vCPU-hours."]}}